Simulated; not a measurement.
{"series": "Ions by the loss of X from Cr(O)X, in the gas", "what_changes": "the ligand X", "about": "These values are gathered from the members' own records, and the series may have further members that aren't given here. A pair of members is compared in the methods that have both. The methods disagree on it if two put it in opposite orders, each by more than any stated margin, and it's otherwise too close to tell if one is within that margin. Signs are counted likewise. A percentage is null where the mean size is within the margin. Agreement between methods doesn't show that they're right.", "quantities": [{"quantity": "the threshold at 0 K of dissociative attachment, with the electron on what is lost, in eV", "methods_and_checks": ["A threshold is the least energy that an electron has to bring for the parts at rest, with no barrier or resonance calculated, and a negative one means that the step gives out energy. Single points in PySCF, in a triple-zeta basis with diffuse functions (quadruple zeta for CCSD(T)), on ωB97X-D3(BJ) structures, with a shared spin–orbit shift and, unless the value is vertical, zero-point energy. A member may never have been made. Each ion has the lowest form that any start reached. Other isomers weren't searched for, and may lie lower. Thresholds of attachment aren't checked against measurements."], "members": [{"member": "e⁻ + CrOF → CrO + F⁻ (X = F)", "note": "In the reference determinant of B2GP-PLYP-D3(BJ), CrOF is a mixture of spins (⟨S²⟩ is 4.19, against 3.75 for a pure quartet), which makes B2GP-PLYP-D3(BJ) less sure. In the reference determinant of B2GP-PLYP-D3(BJ), CrO is a mixture of spins (⟨S²⟩ is 6.56, against 6.00 for a pure quintet), which makes B2GP-PLYP-D3(BJ) less sure.", "ωB97M-V": 2.26, "PBE0-D3(BJ)": 2.2, "r²SCAN-D4": 2.39, "B2GP-PLYP-D3(BJ)": 2.38, "CCSD(T)": 2.49}, {"member": "e⁻ + CrOCl → CrO + Cl⁻ (X = Cl)", "note": "In the reference determinant of B2GP-PLYP-D3(BJ), CrOCl is a mixture of spins (⟨S²⟩ is 4.22, against 3.75 for a pure quartet), which makes B2GP-PLYP-D3(BJ) less sure. In the reference determinant of B2GP-PLYP-D3(BJ), CrO is a mixture of spins (⟨S²⟩ is 6.56, against 6.00 for a pure quintet), which makes B2GP-PLYP-D3(BJ) less sure.", "ωB97M-V": 0.76, "PBE0-D3(BJ)": 0.73, "r²SCAN-D4": 0.83, "B2GP-PLYP-D3(BJ)": 0.93, "CCSD(T)": 0.98}, {"member": "e⁻ + CrOBr → CrO + Br⁻ (X = Br)", "note": "In the reference determinant of B2GP-PLYP-D3(BJ), CrOBr is a mixture of spins (⟨S²⟩ is 4.23, against 3.75 for a pure quartet), which makes B2GP-PLYP-D3(BJ) less sure. In the reference determinant of B2GP-PLYP-D3(BJ), CrO is a mixture of spins (⟨S²⟩ is 6.56, against 6.00 for a pure quintet), which makes B2GP-PLYP-D3(BJ) less sure.", "ωB97M-V": 0.42, "PBE0-D3(BJ)": 0.39, "r²SCAN-D4": 0.47, "B2GP-PLYP-D3(BJ)": 0.58, "CCSD(T)": 0.6}, {"member": "e⁻ + CrO(OH) → CrO + OH⁻ (X = OH, hydroxo)", "note": "In the reference determinant of B2GP-PLYP-D3(BJ), CrO is a mixture of spins (⟨S²⟩ is 6.56, against 6.00 for a pure quintet), which makes B2GP-PLYP-D3(BJ) less sure.", "ωB97M-V": 2.82, "PBE0-D3(BJ)": 2.8, "r²SCAN-D4": 2.95, "B2GP-PLYP-D3(BJ)": 3.27, "CCSD(T)": 3.05}], "agreement": {"margin": 0.05, "all methods": {"on_each_member's_sign": {"agree": 4, "disagree": 0}, "on_each_pair's_order": {"agree": 6, "disagree": 0}}, "PBE0-D3(BJ) against ωB97M-V": {"on_each_member's_sign": {"agree": 4, "disagree": 0}, "on_each_pair's_order": {"agree": 6, "disagree": 0}, "mean_difference": -0.035, "mean_absolute_difference_as_percent_of_the_mean_size": 2.2, "mean_absolute_difference_in_changes_between_members_as_percent_of_their_mean_size": 1.4}, "r²SCAN-D4 against ωB97M-V": {"on_each_member's_sign": {"agree": 4, "disagree": 0}, "on_each_pair's_order": {"agree": 6, "disagree": 0}, "mean_difference": 0.095, "mean_absolute_difference_as_percent_of_the_mean_size": 6.1, "mean_absolute_difference_in_changes_between_members_as_percent_of_their_mean_size": 3.4}, "B2GP-PLYP-D3(BJ) against ωB97M-V": {"on_each_member's_sign": {"agree": 4, "disagree": 0}, "on_each_pair's_order": {"agree": 6, "disagree": 0}, "mean_difference": 0.225, "mean_absolute_difference_as_percent_of_the_mean_size": 14.4, "mean_absolute_difference_in_changes_between_members_as_percent_of_their_mean_size": 11.5}, "CCSD(T) against ωB97M-V": {"on_each_member's_sign": {"agree": 4, "disagree": 0}, "on_each_pair's_order": {"agree": 6, "disagree": 0}, "mean_difference": 0.215, "mean_absolute_difference_as_percent_of_the_mean_size": 13.7, "mean_absolute_difference_in_changes_between_members_as_percent_of_their_mean_size": 1.8}}}, {"quantity": "the threshold at 0 K of dissociative ionisation, in eV", "methods_and_checks": ["A threshold is the least energy that an electron has to bring for the parts at rest, with no barrier or resonance calculated, and a negative one means that the step gives out energy. Single points in PySCF, in a triple-zeta basis with diffuse functions (quadruple zeta for CCSD(T)), on ωB97X-D3(BJ) structures, with a shared spin–orbit shift and, unless the value is vertical, zero-point energy. A member may never have been made. Each ion has the lowest form that any start reached. Other isomers weren't searched for, and may lie lower. The check that follows covers only the members that are marked as within it. On 16 measured thresholds of dissociative ionisation (of halomethanes, three hydrides and three carbonyls), ωB97M-V is off by a mean of 0.25 eV (2.1%), which passes the limit of 3% that was set beforehand, as do its trends."], "members": [{"member": "e⁻ + CrOF → CrO⁺ + F + 2 e⁻ (X = F)", "note": "In the reference determinant of B2GP-PLYP-D3(BJ), CrOF is a mixture of spins (⟨S²⟩ is 4.19, against 3.75 for a pure quartet), which makes B2GP-PLYP-D3(BJ) less sure. In the reference determinant of CCSD(T), CrO⁺ is a mixture of spins (⟨S²⟩ is 4.21, against 3.75 for a pure quartet), which makes CCSD(T) and B2GP-PLYP-D3(BJ) less sure.", "ωB97M-V": 13.61, "PBE0-D3(BJ)": 13.66, "r²SCAN-D4": 14.09, "B2GP-PLYP-D3(BJ)": 13.96, "CCSD(T)": 13.95}, {"member": "e⁻ + CrOCl → CrO⁺ + Cl + 2 e⁻ (X = Cl)", "note": "In the reference determinant of B2GP-PLYP-D3(BJ), CrOCl is a mixture of spins (⟨S²⟩ is 4.22, against 3.75 for a pure quartet), which makes B2GP-PLYP-D3(BJ) less sure. In the reference determinant of CCSD(T), CrO⁺ is a mixture of spins (⟨S²⟩ is 4.21, against 3.75 for a pure quartet), which makes CCSD(T) and B2GP-PLYP-D3(BJ) less sure.", "ωB97M-V": 12.36, "PBE0-D3(BJ)": 12.48, "r²SCAN-D4": 12.82, "B2GP-PLYP-D3(BJ)": 12.66, "CCSD(T)": 12.61}, {"member": "e⁻ + CrOBr → CrO⁺ + Br + 2 e⁻ (X = Br)", "note": "In the reference determinant of B2GP-PLYP-D3(BJ), CrOBr is a mixture of spins (⟨S²⟩ is 4.23, against 3.75 for a pure quartet), which makes B2GP-PLYP-D3(BJ) less sure. In the reference determinant of CCSD(T), CrO⁺ is a mixture of spins (⟨S²⟩ is 4.21, against 3.75 for a pure quartet), which makes CCSD(T) and B2GP-PLYP-D3(BJ) less sure.", "ωB97M-V": 11.66, "PBE0-D3(BJ)": 11.88, "r²SCAN-D4": 12.22, "B2GP-PLYP-D3(BJ)": 12.04, "CCSD(T)": 11.98}, {"member": "e⁻ + CrO(OH) → CrO⁺ + OH + 2 e⁻ (X = OH, hydroxo)", "note": "ωB97M-V is 0.40 eV from CCSD(T) for this value, so the main value is unsure. In the reference determinant of CCSD(T), CrO⁺ is a mixture of spins (⟨S²⟩ is 4.21, against 3.75 for a pure quartet), which makes CCSD(T) and B2GP-PLYP-D3(BJ) less sure.", "ωB97M-V": 12.54, "PBE0-D3(BJ)": 12.61, "r²SCAN-D4": 12.98, "B2GP-PLYP-D3(BJ)": 13.23, "CCSD(T)": 12.94}], "agreement": {"margin": 0.05, "all methods": {"on_each_member's_sign": {"agree": 4, "disagree": 0}, "on_each_pair's_order": {"agree": 6, "disagree": 0}}, "PBE0-D3(BJ) against ωB97M-V": {"on_each_member's_sign": {"agree": 4, "disagree": 0}, "on_each_pair's_order": {"agree": 6, "disagree": 0}, "mean_difference": 0.115, "mean_absolute_difference_as_percent_of_the_mean_size": 0.9, "mean_absolute_difference_in_changes_between_members_as_percent_of_their_mean_size": 9.3}, "r²SCAN-D4 against ωB97M-V": {"on_each_member's_sign": {"agree": 4, "disagree": 0}, "on_each_pair's_order": {"agree": 6, "disagree": 0}, "mean_difference": 0.485, "mean_absolute_difference_as_percent_of_the_mean_size": 3.9, "mean_absolute_difference_in_changes_between_members_as_percent_of_their_mean_size": 6.3}, "B2GP-PLYP-D3(BJ) against ωB97M-V": {"on_each_member's_sign": {"agree": 4, "disagree": 0}, "on_each_pair's_order": {"agree": 6, "disagree": 0}, "mean_difference": 0.43, "mean_absolute_difference_as_percent_of_the_mean_size": 3.4, "mean_absolute_difference_in_changes_between_members_as_percent_of_their_mean_size": 19.9}, "CCSD(T) against ωB97M-V": {"on_each_member's_sign": {"agree": 4, "disagree": 0}, "on_each_pair's_order": {"agree": 6, "disagree": 0}, "mean_difference": 0.328, "mean_absolute_difference_as_percent_of_the_mean_size": 2.6, "mean_absolute_difference_in_changes_between_members_as_percent_of_their_mean_size": 7.8}}}, {"quantity": "the threshold at 0 K of dissociative attachment, with the electron on what remains, in eV", "methods_and_checks": ["A threshold is the least energy that an electron has to bring for the parts at rest, with no barrier or resonance calculated, and a negative one means that the step gives out energy. Single points in PySCF, in a triple-zeta basis with diffuse functions (quadruple zeta for CCSD(T)), on ωB97X-D3(BJ) structures, with a shared spin–orbit shift and, unless the value is vertical, zero-point energy. A member may never have been made. Each ion has the lowest form that any start reached. Other isomers weren't searched for, and may lie lower. Thresholds of attachment aren't checked against measurements."], "members": [{"member": "e⁻ + CrOF → CrO⁻ + F (X = F)", "note": "The methods disagree on the spin of CrO⁻: the quartet is lower in ωB97M-V, by up to 0.02 eV. The relaxed CrO⁻ is taken as the sextet in every method. In the reference determinant of B2GP-PLYP-D3(BJ), CrOF is a mixture of spins (⟨S²⟩ is 4.19, against 3.75 for a pure quartet), which makes B2GP-PLYP-D3(BJ) less sure.", "ωB97M-V": 4.43, "PBE0-D3(BJ)": 4.27, "r²SCAN-D4": 4.42, "B2GP-PLYP-D3(BJ)": 4.25, "CCSD(T)": 4.68}, {"member": "e⁻ + CrOCl → CrO⁻ + Cl (X = Cl)", "note": "The methods disagree on the spin of CrO⁻: the quartet is lower in ωB97M-V, by up to 0.02 eV. The relaxed CrO⁻ is taken as the sextet in every method. In the reference determinant of B2GP-PLYP-D3(BJ), CrOCl is a mixture of spins (⟨S²⟩ is 4.22, against 3.75 for a pure quartet), which makes B2GP-PLYP-D3(BJ) less sure.", "ωB97M-V": 3.18, "PBE0-D3(BJ)": 3.1, "r²SCAN-D4": 3.15, "B2GP-PLYP-D3(BJ)": 2.96, "CCSD(T)": 3.35}, {"member": "e⁻ + CrOBr → CrO⁻ + Br (X = Br)", "note": "The methods disagree on the spin of CrO⁻: the quartet is lower in ωB97M-V, by up to 0.02 eV. The relaxed CrO⁻ is taken as the sextet in every method. In the reference determinant of B2GP-PLYP-D3(BJ), CrOBr is a mixture of spins (⟨S²⟩ is 4.23, against 3.75 for a pure quartet), which makes B2GP-PLYP-D3(BJ) less sure.", "ωB97M-V": 2.48, "PBE0-D3(BJ)": 2.49, "r²SCAN-D4": 2.54, "B2GP-PLYP-D3(BJ)": 2.34, "CCSD(T)": 2.71}, {"member": "e⁻ + CrO(OH) → CrO⁻ + OH (X = OH, hydroxo)", "note": "The methods disagree on the spin of CrO⁻: the quartet is lower in ωB97M-V, by up to 0.02 eV. The relaxed CrO⁻ is taken as the sextet in every method.", "ωB97M-V": 3.36, "PBE0-D3(BJ)": 3.22, "r²SCAN-D4": 3.31, "B2GP-PLYP-D3(BJ)": 3.52, "CCSD(T)": 3.68}], "agreement": {"margin": 0.05, "all methods": {"on_each_member's_sign": {"agree": 4, "disagree": 0}, "on_each_pair's_order": {"agree": 6, "disagree": 0}}, "PBE0-D3(BJ) against ωB97M-V": {"on_each_member's_sign": {"agree": 4, "disagree": 0}, "on_each_pair's_order": {"agree": 6, "disagree": 0}, "mean_difference": -0.0925, "mean_absolute_difference_as_percent_of_the_mean_size": 2.9, "mean_absolute_difference_in_changes_between_members_as_percent_of_their_mean_size": 9.5}, "r²SCAN-D4 against ωB97M-V": {"on_each_member's_sign": {"agree": 4, "disagree": 0}, "on_each_pair's_order": {"agree": 6, "disagree": 0}, "mean_difference": -0.0075, "mean_absolute_difference_as_percent_of_the_mean_size": 1.1, "mean_absolute_difference_in_changes_between_members_as_percent_of_their_mean_size": 5.8}, "B2GP-PLYP-D3(BJ) against ωB97M-V": {"on_each_member's_sign": {"agree": 4, "disagree": 0}, "on_each_pair's_order": {"agree": 6, "disagree": 0}, "mean_difference": -0.095, "mean_absolute_difference_as_percent_of_the_mean_size": 5.2, "mean_absolute_difference_in_changes_between_members_as_percent_of_their_mean_size": 19.6}, "CCSD(T) against ωB97M-V": {"on_each_member's_sign": {"agree": 4, "disagree": 0}, "on_each_pair's_order": {"agree": 6, "disagree": 0}, "mean_difference": 0.243, "mean_absolute_difference_as_percent_of_the_mean_size": 7.2, "mean_absolute_difference_in_changes_between_members_as_percent_of_their_mean_size": 7.8}}}]}